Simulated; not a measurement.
{"formula": "CdV2O(PO4)2", "space_group": "Pnma", "property": "effective masses", "method": {"name": "r²SCAN+U without spin–orbit coupling or phonons, as the bare bands' conductivity masses, averaged over each edge's carriers at 300 K", "program": "The DFT code and BoltzTraP2 26.3.1"}, "notes": ["A carrier's mass is the harmonic mean over directions.", "The distance to the next band is the least at one k-point, among the states within 0.1 eV of the edge.", "A density-of-states mass is that of one band with both spins which would hold as many carriers.", "The moments are held in their order, which a real crystal may have lost at 300 K. Another order, even of nearly the same energy, can halve or double a heavy mass.", "Values are capped at 50 mₑ. A heavier mass is only rough, and the interpolation's noise can make it far too light.", "These masses can depend strongly on the U, and with the same U two codes differed by a quarter in one of our tests. Real carriers in such a crystal may hop as small polarons, which are left out.", "Coordinates of k are in the reciprocal axes of the conventional cell.", "The remaining notes are on the crystal's structure and ground state.", "In our tests on oxides, the gap in r²SCAN with a U missed measured ones by 0.5 eV on average, and was about as often too wide as too narrow.", "r²SCAN+U can choose the wrong magnetic order, or give one to a crystal that really has none."], "caution": "Some of these results are doubtful; see the notes after them.", "structure": {"cell": {"a": 14.393, "b": 6.315, "c": 7.25}, "sites": [["Cd", "4c", 0.2217, 0.25, 0.1236], ["V", "4a", 0, 0, 0], ["V", "4c", 0.1223, 0.25, 0.6512], ["P", "4c", 0.3074, 0.25, 0.6093], ["P", "4c", 0.4319, 0.25, 0.1288], ["O", "4c", 0.0005, 0.25, 0.5248], ["O", "4c", 0.0504, 0.25, 0.8733], ["O", "4c", 0.2349, 0.25, 0.4519], ["O", "4c", 0.2473, 0.25, 0.786], ["O", "4c", 0.481, 0.25, 0.3184], ["O", "8d", 0.1315, 0.5486, 0.1035], ["O", "8d", 0.1355, 0.5593, 0.6235]], "relaxed_in": "r²SCAN+U (U = 1 eV on V)", "starting_structure": "a measured one from the Crystallography Open Database"}, "values": {"electron_mass_mₑ": 6.3, "electron_masses_by_direction_mₑ": {"along b": 2.1, "along a": "over 50", "along c": "over 50"}, "electron_density_of_states_mass_mₑ": 8.5, "effective_density_of_conduction_states_at_300_K_per_cm3": 6.2e+20, "conduction_bottom_at": "zone-boundary point k = (0, 0, 0.5)", "distance_to_the_next_conduction_band_of_its_spin_eV": 0.0, "distance_to_the_conduction_bottom_of_the_other_spin_eV": 1.21, "hole_mass_mₑ": 3.8, "hole_masses_by_direction_mₑ": {"along b": 2.3, "along c": 4.3, "along a": 8.7}, "hole_density_of_states_mass_mₑ": 2.2, "effective_density_of_valence_states_at_300_K_per_cm3": 8e+19, "valence_top_at": "Γ", "distance_to_the_next_valence_band_of_its_spin_eV": 0.0, "distance_to_the_valence_top_of_the_other_spin_eV": 2.09}, "ground_state": {"method": "r²SCAN+U", "program": "dft", "energy_above_hull_meV_per_atom": 0, "magnetic_order": "ferromagnetic", "kind_of_order_is_decided_in_this_method": false}, "notes_on_the_results": {"notes": ["The conduction band comes within 0.02 eV of its bottom at Γ too.", "Electrons, whose edge lies at the zone-boundary point k = (0, 0, 0.5): 2.11 mₑ along b, 2400 along a and 2700 along c, with a harmonic mean of 6.31. Their band comes within 0.02 eV of that edge at Γ, where the gap counts as direct. Their density-of-states mass, that of one band with both spins which would hold as many carriers as all their valleys do, is 8.46 mₑ. Two bands of one spin meet at the edge, to within 5 meV. The other spin's edge lies about 1.21 eV higher.", "The gap of these bands, 1.11 eV, is well under HSE06's, 2.61, but HSE06 can overstate the gaps of such compounds, so either may be the nearer.", "The remaining notes are on the crystal's structure and ground state.", "The magnetic order is undecided, since the lowest states are too close to rank with confidence.", "The gap depends on the order: in r²SCAN+U and on the same k-points, another state, with opposed spins and no net moment, has a gap that is 0.17 eV wider."], "on_the_method": {"known_error": "We have no test on magnets or on bands as narrow as its electrons' and holes', whose masses depend strongly on the functional and the U, and whose real carriers often hop as small polarons."}}, "run_times": {"this_property": ["r²SCAN+U single point with band energies, 8 runs (56 atoms, 64 k-points, spin-polarised): from 49 s (bands at 1 k-point) to 4.3 min (bands at 160 k-points) on 16 vCPUs, summing to 22 min.", "BoltzTraP2, band interpolation and Boltzmann transport (56 atoms, 20 bands, 139 irreducible k-points): 4 s on 4 vCPUs (AMD EPYC).", "Together these used 5.7 vCPU-hours."]}}